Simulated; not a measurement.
{"formula": "YScGa", "space_group": "P-62m", "property": "optical response and colour of a metal", "method": {"name": "r²SCAN", "program": "dft", "known_error": "In our tests on 21 metals, its reflectance near 633 nm missed the measured one by 4 percentage points in the median, but by 19 to 28 in copper, TiN and AuAl₂, and in an earlier test by 38 in VN."}, "notes": ["The spectrum is that of independent particles, without local fields or spin–orbit coupling. The free electrons' damping isn't calculated, but taken as 0.1 eV. The transitions between bands are smeared by 0.1 eV, and their lifetimes, which would smooth peaks and dips, are left out.", "A reflectance is a flat surface's at normal incidence, and the colour is that of its mirror reflection in daylight. They and ε are means over polarisations. The film is free-standing and has that mean ε, and the sunlight is AM1.5G. The sphere is far smaller than the wavelength, and a value for a range is a mean over photon energy.", "These are the figures of the magnetic order that is given, and can change much with that order. The plasma energy and colour can be far off if the moments are false.", "The lowest plasmon is taken as the first energy at which ε₁ rises through zero with an ε₂ under 2, or under 5 if that zero is sharp. The strongest peak of energy loss can lie far higher. Over 8 eV ε₁ often grazes zero, so the plasmon can be many eV wide, and another zero could have counted. Its energy hasn't been tested against measurement.", "The remaining notes are on the crystal's structure and ground state.", "r²SCAN can give a metal moments that are too large, or that the real one lacks, and can choose the wrong order."], "structure": {"cell": {"a": 7.718, "c": 4.173}, "sites": [["Y", "3f", 0.4062, 0, 0], ["Sc", "3g", 0.7478, 0, 0.5], ["Ga", "1a", 0, 0, 0], ["Ga", "2d", "1/3", "2/3", 0.5]], "relaxed_in": "r²SCAN", "starting_structure": "a calculated one from the Alexandria database"}, "values": {"unscreened_plasma_energy_of_free_electrons_eV": 2.17, "least_unscreened_plasma_energy_over_polarisations_eV": 1.77, "polarisation_of_plasmon_and_onset": "along c", "lowest_plasmon_eV": 13.54, "interband_onset_eV": null, "reflectance_percent": {"450 nm": 43, "550 nm": 49, "633 nm": 55, "650 nm": 54}, "permittivity_at_633_nm": {"ε1": -1.5, "ε2": 19}, "interband_ε2": {"0.5 eV": 35, "0.75 eV": 27, "1 eV": 21, "1.25 eV": 21, "1.5 eV": 24, "2 eV": 18, "3 eV": 9.3, "5 eV": 7.1}, "plasmonic_quality_−ε1/ε2_at_633_nm": 0.08, "colour_CIELAB": {"L*": 76, "a*": 4, "b*": 8, "C*": 9}, "sunlight_absorbed_by_an_opaque_piece_percent": 49, "daylight_through_a_10_nm_film_percent": 32, "width_of_hyperbolic_range_eV": 0.0, "absorption_of_a_small_sphere_in_water_um2_per_um3": {"400 to 700 nm": 21, "700 to 1350 nm": 5.4}, "mean_interband_ε2_from_800_to_2500_nm": 25}, "ground_state": {"method": "r²SCAN", "program": "dft", "energy_above_hull_meV_per_atom": 0, "magnetic_order": "ferromagnetic"}, "notes_on_the_results": {"notes": ["The free electrons' plasma energy is 2.17 eV (1.8 across c and 2.8 along c). The plasmon is given for light polarised along c, where the crystal conducts best. That polarisation's ε₁ first rises through zero at 0.49 eV, but with an ε₂ of 33 that is too damped to count as a plasmon. The lowest zero that is sharp, or has little loss, is the plasmon at 13.54 eV.", "Up to 8 eV, the mean ε₂ of the transitions between bands has a local peak of 8.1 at 5.9 eV. For light polarised along c, the ε₂ of the transitions between bands is already over 1 at 0.3 eV, the lowest energy that is looked at, so no onset is given. A clear window, in which it stays under 1 just above the plasmon, is looked for only where the plasmon lies under 5 eV.", "Between 0.5 and 5 eV, a small sphere of it in water absorbs with its most prominent peak at 3.72 eV, where its cross-section for each volume is 51 μm² per μm³ and ε is −0.76 + 5.3i for the polarisation that absorbs most. The sphere's plasmon needs ε₁ near −3.5 and a small ε₂.", "From 2.29 eV to 3.82 eV, ε₁ is negative for one polarisation and positive for another, and that is the widest of several such stretches. But to count as hyperbolic it has to be larger in size than ε₂ in both, and no such range is 0.05 eV wide. Within that stretch it comes nearest at 3.50 eV, where ε is −2.0 + 7.1i across c and 2.8 + 9.8i along c."]}, "run_times": {"this_property": ["r²SCAN single point with independent-particle optics (9 atoms, 576 k-points, 147 bands, k·p interpolation between the k-points, spin-polarised): 3.7 min on 4 vCPUs (AMD EPYC)."]}}